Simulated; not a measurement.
{"series": "A molecule breaks one of a surface atom's bonds (the etchant: HF; the proton's relay: H₂O; the surface: amorphous Si₂N₂O with 1.7 NH₂, 3.4 OH and 3.4 NH per nm²; the site: 1; the atom's end groups: (OH); the atom's bonds to the solid: 3; the kind of bond: one to the solid)", "what_changes": "the bond", "about": "These values are gathered from the members' own records, and the series may have further members that aren't given here. A pair of members is compared in the methods that have both. The methods disagree on it if two put it in opposite orders, each by more than any stated margin, and it's otherwise too close to tell if one is within that margin. Signs are counted likewise. A percentage is null where the mean size is within the margin. Agreement between methods doesn't show that they're right.", "quantities": [{"quantity": "the barrier from the lowest earlier minimum on the surface to the saddle, in eV"}, {"quantity": "the largest rise on the whole way from the reactants to the products, any desorption included, in eV"}, {"quantity": "the saddle's energy from the gas, in eV"}, {"quantity": "the adsorption energy, in eV", "methods_and_checks": ["Plane-wave PAW DFT on slabs in VASP 6.6.1, with no zero-point terms. A learned potential proposed the structures, r²SCAN+rVV10 converged them, and any other method is a single point on those. Where 17 saddles from the same search were set against experiments, mostly for small molecules on silicon and metals, r²SCAN+rVV10's energy from the gas was off by 0.38 eV on average (70% of their mean size), and too low in 16. Against seven measured activation energies of eliminations from silanes, halodisilanes and germanes in the gas, r²SCAN+rVV10 with zero-point terms was off by 0.18 eV on average (8%), and missed our mark on the changes between like reactions (0.28 eV off, or about 100% of their mean size). On those molecules ωB97M-V (7%) and CCSD(T) (5%) met our marks. The highest step of one atom's removal didn't predict the measured activation energies of eight whole etches of Si and SiO₂, and missed our mark. Three of those, all by halogens or their atoms, had a stage for which no path to a stable product was found, and the other five were off by 0.8 eV on average (about 80%). These checks, and any counts of repeated searches, are from calculations in our DFT code, another code. The quickest 26 of 28 steps that were searched afresh in both codes had the same sort of outcome, though in one a search found only a part of the path. Their r²SCAN+rVV10 barriers and other energies differed by a mean 0.018 eV (under 2%), and by at most 0.05 eV but for two reaction energies (0.13 and 0.28 eV), whose searches probably found different products. The other 2 weren't compared. RPBE has no dispersion term, so can put a state that dispersion binds, as it does a large adsorbed molecule, far too high. The methods' agreement is therefore also counted without it."], "agreement": {"margin": 0.03, "all methods but RPBE": {"on_each_pair's_order": {"agree": 0, "disagree": 0, "too_close_to_tell": 1}}, "all methods": {"on_each_pair's_order": {"agree": 0, "disagree": 0, "too_close_to_tell": 1}}, "HSE06-D3(BJ) against r²SCAN+rVV10": {"on_each_pair's_order": {"agree": 1, "disagree": 0}, "mean_difference": 0.14, "mean_absolute_difference_as_percent_of_the_mean_size": 8.4}, "rev-vdW-DF2 against r²SCAN+rVV10": {"on_each_pair's_order": {"agree": 0, "disagree": 0, "too_close_to_tell": 1}, "mean_difference": 0.095, "mean_absolute_difference_as_percent_of_the_mean_size": 5.7}, "RPBE against r²SCAN+rVV10": {"on_each_pair's_order": {"agree": 0, "disagree": 0, "too_close_to_tell": 1}, "mean_difference": 0.825, "mean_absolute_difference_as_percent_of_the_mean_size": 49.7}}}, {"quantity": "the reaction energy, in eV", "methods_and_checks": ["Plane-wave PAW DFT on slabs in VASP 6.6.1, with no zero-point terms. A learned potential proposed the structures, r²SCAN+rVV10 converged them, and any other method is a single point on those. Where 17 saddles from the same search were set against experiments, mostly for small molecules on silicon and metals, r²SCAN+rVV10's energy from the gas was off by 0.38 eV on average (70% of their mean size), and too low in 16. Against seven measured activation energies of eliminations from silanes, halodisilanes and germanes in the gas, r²SCAN+rVV10 with zero-point terms was off by 0.18 eV on average (8%), and missed our mark on the changes between like reactions (0.28 eV off, or about 100% of their mean size). On those molecules ωB97M-V (7%) and CCSD(T) (5%) met our marks. The highest step of one atom's removal didn't predict the measured activation energies of eight whole etches of Si and SiO₂, and missed our mark. Three of those, all by halogens or their atoms, had a stage for which no path to a stable product was found, and the other five were off by 0.8 eV on average (about 80%). These checks, and any counts of repeated searches, are from calculations in our DFT code, another code. The quickest 26 of 28 steps that were searched afresh in both codes had the same sort of outcome, though in one a search found only a part of the path. Their r²SCAN+rVV10 barriers and other energies differed by a mean 0.018 eV (under 2%), and by at most 0.05 eV but for two reaction energies (0.13 and 0.28 eV), whose searches probably found different products. The other 2 weren't compared. RPBE has no dispersion term, so can put a state that dispersion binds, as it does a large adsorbed molecule, far too high. The methods' agreement is therefore also counted without it."], "agreement": {"margin": 0.03, "all methods but RPBE": {"on_each_pair's_order": {"agree": 1, "disagree": 0}}, "all methods": {"on_each_pair's_order": {"agree": 1, "disagree": 0}}, "HSE06-D3(BJ) against r²SCAN+rVV10": {"on_each_pair's_order": {"agree": 1, "disagree": 0}, "mean_difference": 0.175, "mean_absolute_difference_as_percent_of_the_mean_size": 16.1}, "rev-vdW-DF2 against r²SCAN+rVV10": {"on_each_pair's_order": {"agree": 1, "disagree": 0}, "mean_difference": 0.165, "mean_absolute_difference_as_percent_of_the_mean_size": 15.1}, "RPBE against r²SCAN+rVV10": {"on_each_pair's_order": {"agree": 1, "disagree": 0}, "mean_difference": 0.52, "mean_absolute_difference_as_percent_of_the_mean_size": 47.7}}}]}